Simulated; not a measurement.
{"step": "SiCl2OC(CH3)(CHC(CH3)(O))* → SiClOC(CH3)(CHC(CH3)(O))* + Cl*", "face": "CoSi₂(111)", "about": "Part of a network of reactions for the thermal atomic layer deposition of CoSi2 on itself. The slab was cut from the crystal at rev-vdW-DF2's lattice (a = 5.349 Å), and is 10.7 Å thick, with its lowest 50% of atoms held and Si outermost. In rev-vdW-DF2 it had the lowest surface energy of 18 endings of 9 low-index faces that aren't polar, each in its smallest cell, at chemical potentials midway between those of the film's equilibria with its two neighbouring solids. In rev-vdW-DF2's tests of this slab with Cl, CO and an adatom, a finer k-mesh than the energies' moved an energy of adsorption by up to 0.02 eV (1.6%), a wider cell (where the site was the same) by 0.01 eV (1.2%), and more held layers by 0.09 eV (7.5%), where the percentages are of those energies' mean size.", "method": "Plane-wave PAW DFT in our DFT code. rev-vdW-DF2 made the structures and vibrations, from starts that learned potentials proposed, and r²SCAN+rVV10, optB88-vdW and RPBE are single points on those structures. optB88-vdW is close kin to rev-vdW-DF2, so their agreement shows little, and RPBE has no dispersion, so it binds large fragments too weakly. A star marks what is adsorbed. Each fragment is alone in its cell on a clean face, where a film that grows is crowded and rough. Energies are electronic, with no zero-point energy unless they say so. The slab is Co48Si96, with its lowest 72 atoms held, in a cell of 1.49 nm² by 27.5 Å, with a dipole correction. Its k-mesh is 2×2 shifted for structures and 3×3 shifted for energies, which are extrapolated from a Gaussian smearing of 0.2 eV. Each energy had a search for lower electronic states. rev-vdW-DF2's also tested for a magnet, and the other methods have spin only where it found one. Wavenumbers are with the slab held still, so by the reduced mass the stretch of a bond to one of its atoms is too low, by up to about half where that atom is much the lighter. Reactants and products are each at their lowest found, and apart, from runs that aren't among those timed here. Atoms count as bonded within 1.22 times the sum of their covalent radii plus 0.1 Å, and hollows of different stacking aren't told apart.", "search": "The learned potential PET-MAD began 18 scans and 40 guesses with the bonds half made, and refined the lowest, which it also tried at 24 other places. Another learned potential climbed from 32 copies of the lowest tops. DFT tried 4 of the lowest paths, and a lower one may exist. Moves between sites and conformers are taken to be faster than the step. One calculator jumped between all these structures, which is the likely cause of any warning on its trajectory's energy.", "known_errors": ["Against 15 barriers of small molecules on Ru, Rh, Ir and NiAl, derived from measurements (three are those of functionals that match molecular beams, one of them RPBE), the mean absolute error was 0.41 eV (46% of the mean size) in rev-vdW-DF2, 0.50 (55%) in r²SCAN+rVV10, 0.35 (39%) in optB88-vdW and 0.16 (18%) in RPBE. On average rev-vdW-DF2 put the 7 from the gas 0.56 eV (77%) too low, the 5 splittings on the surface 0.29 eV (31%) too low and the 3 recombinations 0.28 eV (22%) too high. In rev-vdW-DF2, 29 differences between them of over 0.2 eV (0.87 on average) were 58% off, and 86% had the right sign. So rev-vdW-DF2 missed our pass mark (0.2 eV and 25%, with differences under 50% off and 85% right in sign). RPBE met it. Trends between faces are barely tested. No measured case had a halogen, a precursor or a large ligand, or was on Mo or a silicide.", "A random 162 steps were searched again on PET-MAD alone, about three times as hard and from another seed. In rev-vdW-DF2 its top was over 0.1 eV lower (about 14% of a typical barrier) in 24, and that much higher in 11. Only 10 of the lower ones were converged saddles that lead to the products, and those were at most 0.5 eV lower.", "As a test of the program alone, VASP made r²SCAN+rVV10 single points on the same structures for 1099 steps of smaller fragments without spin. Its barriers differed from our DFT code's by a mean 0.004 eV (0.6% of their mean size), and by at most 0.03."], "outcome": "The top is a saddle that was converged on DFT's forces, with a negative curvature along its mode. DFT relaxations from its two sides gave the structures before and after it. Those could stop at 0.05 eV/Å, so either may be a shelf and no true minimum.", "top_above_the_reactants_eV": {"rev-vdW-DF2": 0.18, "r²SCAN+rVV10": 0.26, "optB88-vdW": 0.06, "RPBE": 0.11, "range": "0.20 eV, 131% of their mean size (0.20 eV without RPBE)"}, "reaction_energy_eV": {"rev-vdW-DF2": 0.1, "r²SCAN+rVV10": 0.01, "optB88-vdW": 0.11, "RPBE": 0.1, "range": "0.10 eV, of values near zero (0.10 eV without RPBE)", "signs": "too near zero to tell"}, "rates": {"about": "By transition-state theory, at kT/h over the highest in free energy of the top and the two sides, with no tunnelling, diffusion or count of equivalent paths. Where two fragments meet, a constant is per site, and is to be multiplied by both coverages. The adsorbate's atoms vibrate harmonically on a rigid slab, with imaginary modes and those under 50 cm⁻¹ raised to that, which understates the entropy of what is loosely bound.", "°C": [200, 300, 400], "forward": {"rev-vdW-DF2_zero_point_change_to_the_top_eV": 0.0, "rev-vdW-DF2_prefactor_over_the_top_at_300_°C_per_s": "4.4e+12", "log10_rate_constant_per_s": {"rev-vdW-DF2": [10.7, 11.1, 11.3], "r²SCAN+rVV10": [9.9, 10.4, 10.8], "optB88-vdW": [11.8, 12.1, 12.2], "RPBE": [11.5, 11.7, 11.9], "range": [1.9, 1.7, 1.4], "range_without_RPBE": [1.9, 1.7, 1.4]}}, "backward": {"rev-vdW-DF2_zero_point_change_to_the_top_eV": 0.0, "rev-vdW-DF2_prefactor_over_the_top_at_300_°C_per_s": "4.8e+12", "log10_rate_constant_per_s": {"rev-vdW-DF2": [11.7, 11.9, 12.0], "r²SCAN+rVV10": [10.0, 10.5, 10.8], "optB88-vdW": [13.0, 13.1, 13.0], "RPBE": [12.5, 12.6, 12.6], "range": [3.0, 2.6, 2.2], "range_without_RPBE": [3.0, 2.6, 2.2]}}}, "in_rev-vdW-DF2": {"apart": {"SiCl2OC(CH3)(CHC(CH3)(O))*": "O to 1 Si; C to 1 Co; C to 1 Si; Si to 1 Co and 2 Si; Cl to 1 Si", "SiClOC(CH3)(CHC(CH3)(O))*": "O to 1 Si; C to 1 Co; C to 1 Si; Si to 1 Co and 2 Si", "Cl*": "Cl to 1 Co and 1 Si"}, "along_the_path": {"before": {"eV_against_the_top_on_the_structures_mesh": -0.13, "parting_Si15–Cl16_Å": 2.26, "bonded": "O to 1 Si; C to 1 Si; Si to 1 Co and 2 Si; Cl to 1 Si"}, "top": {"eV_against_the_top_on_the_structures_mesh": 0.0, "parting_Si15–Cl16_Å": 3.09, "bonded": "O to 1 Si; C to 1 Si; Si to 1 Co and 2 Si; Cl to 1 Si"}, "after": {"eV_against_the_top_on_the_structures_mesh": -0.07, "parting_Si15–Cl16_Å": 3.37, "bonded": "O to 1 Si; C to 1 Si; Si to 1 Co and 2 Si; Cl to 1 Co and 1 Si"}}, "at_the_top": {"bonds_to_the_slab_Å": {"O6–Si(s)": [1.7], "C9–Si(s)": [2.02], "Si15–Co(s)": [2.15], "Si15–Si(s)": [2.65, 2.83], "Cl16–Si(s)": [2.19]}, "own_bonds_Å": {"C1–C5": 1.49, "C5–O6": 1.38, "C5–C7": 1.35, "C7–C9": 1.5, "C9–C10": 1.52, "C9–O14": 1.46, "O14–Si15": 1.64, "Si15–Cl17": 2.06}, "bader_charge_e": -1.68, "bader_charges_e": {"C1": 0.03, "C5": 0.49, "O6": -1.35, "C7": -0.04, "C9": -0.08, "C10": 0.03, "O14": -1.3, "Si15": 1.79, "Cl16": -0.68, "Cl17": -0.72}, "work_function_eV": {"clean": 5.15, "with_it": 4.94}, "d_band_centre_of_the_bonded_atoms_when_clean_eV": -1.25, "largest_move_of_a_slab_atom_Å": 0.23, "wavenumbers_cm-1": "11i 71 76 82 93 100 127 137 161 173 188 212 236 241 265 279 309 338 386 412 488 509 552 575 615 757 785 875 924 946 1002 1015 1027 1059 1144 1154 1278 1343 1357 1406 1415 1419 1427 1599 2920 2932 2973 3004 3022 3036 3082", "structure_Å": "C1 0.00 0.00 3.07; H2 0.53 0.69 3.74; H3 -0.50 0.62 2.31; H4 -0.76 -0.55 3.63; C5 0.98 -0.93 2.42; O6 1.97 -0.29 1.72; C7 0.94 -2.27 2.55; H8 0.11 -2.69 3.13; C9 1.96 -3.27 2.10; C10 3.34 -2.98 2.69; H11 3.26 -2.99 3.79; H12 4.07 -3.74 2.38; H13 3.69 -2.00 2.37; O14 1.55 -4.57 2.65; Si15 0.94 -5.73 1.68; Cl16 -1.96 -4.71 1.99; Cl17 0.33 -7.17 3.02; Si(s) 2.00 0.12 0.07; Si(s) 2.02 -3.50 0.09; Co(s) 0.87 -5.51 -0.46; Si(s) -1.36 -5.53 0.05; Si(s) 2.06 -7.47 0.01"}}, "notes": ["Whatever has over nine atoms other than H is in a wider cell than the rest. Each energy is taken against its own cell's clean slab.", "In optB88-vdW the top lies below the reactants or the products, so the barrier is only the rise to the higher of those."], "run_times": ["a search for a fragment's poses with the learned potential PET-MAD (161 atoms): 1,946 s on 16 vCPUs (AMD EPYC).", "a search for a step's saddles with the learned potential PET-MAD (161 atoms): 1,164 s on 16 vCPUs (AMD EPYC).", "rev-vdW-DF2 search for a saddle and its ends in our DFT code, with the learned potential PET-MAD choosing the steps, 2 runs (161 atoms): 1,076 to 1,644 s each on 16 vCPUs (AMD EPYC).", "rev-vdW-DF2 relaxation of a slab in our DFT code (144 atoms): 66 s on 16 vCPUs (AMD EPYC).", "rev-vdW-DF2 single point on a slab in our DFT code, with a search for lower electronic states, 3 runs (144 to 161 atoms): 46 to 1,070 s each on 16 vCPUs (AMD EPYC).", "r²SCAN+rVV10 single point on a slab in our DFT code, with a search for lower electronic states, 2 runs (144 to 161 atoms): 345 to 400 s each on 16 vCPUs (AMD EPYC).", "optB88-vdW single point on a slab in our DFT code, with a search for lower electronic states, 2 runs (144 to 161 atoms): 118 to 145 s each on 16 vCPUs (AMD EPYC).", "RPBE single point on a slab in our DFT code, with a search for lower electronic states, 2 runs (144 to 161 atoms): 105 to 107 s each on 16 vCPUs (AMD EPYC).", "searches for saddles and their ends with a learned potential, and not DFT (161 atoms): 28 s on one shared H100.", "rev-vdW-DF2 force constants of an adsorbate by finite differences in our DFT code, 3 runs (161 atoms): 1,351 to 1,836 s each on 16 vCPUs (AMD EPYC)."]}